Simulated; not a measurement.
{"formula": "Sc2PdGa2", "space_group": "C2/m", "property": "electric field gradients and quadrupole couplings", "method": {"name": "r²SCAN", "program": "our DFT code", "known_error": "In our tests on 74 crystals, 83 quadrupole couplings of various elements lay typically 10% from the measured ones, and within 25% four times in five, though small ones can be far off."}, "notes": ["The gradients are for atoms at rest. Vzz is the tensor's principal value of largest size. A coupling is the size of eQVzz/h, for the isotope's tabulated quadrupole moment Q (Stone, IAEA, INDC(NDS)-0833, 2021). A site's number counts its element's sites in the structure's order.", "The gradient at Pd is what is left of large parts that cancel. In our repeats of gradients over 0.3 × 10²¹ V/m² that passed our other checks, our DFT code's and VASP's sizes differed by over a quarter at 3 of 36 sites of Pd and 12 of 55 of Pt."], "caution": "Some of these results are doubtful; see the notes after them.", "structure": {"cell": {"a": 10.16, "b": 4.152, "c": 9.826, "beta": 116.3}, "sites": [["Sc", "4i", 0.0048, 0, 0.3271], ["Sc", "4i", 0.1806, 0, 0.1109], ["Pd", "4i", 0.2794, 0, 0.6595], ["Ga", "4i", 0.3609, 0, 0.4405], ["Ga", "4i", 0.4676, 0, 0.1116]], "relaxed_in": "r²SCAN", "starting_structure": "a calculated one from the Alexandria database"}, "values": {"sites": {"Sc1": {"Vzz_1e21_V_per_m2": 1.32, "asymmetry": 0.86, "isotope": "45Sc", "quadrupole_coupling_size_MHz": 7.04, "highest_NQR_line_MHz": 1.39}, "Sc2": {"Vzz_1e21_V_per_m2": -1.34, "asymmetry": 0.76, "isotope": "45Sc", "quadrupole_coupling_size_MHz": 7.13, "highest_NQR_line_MHz": 1.43}, "Pd": {"Vzz_1e21_V_per_m2": 6.92, "asymmetry": 0.49, "isotope": "105Pd", "quadrupole_coupling_size_MHz": 110, "highest_NQR_line_MHz": 31.8}, "Ga1": {"Vzz_1e21_V_per_m2": -5.86, "asymmetry": 0.84, "Vzz_axis": "along b", "isotope": "69Ga", "quadrupole_coupling_size_MHz": 24.2, "highest_NQR_line_MHz": 13.5}, "Ga2": {"Vzz_1e21_V_per_m2": 2.74, "asymmetry": 0.03, "Vzz_axis": "along c", "isotope": "69Ga", "quadrupole_coupling_size_MHz": 11.3, "highest_NQR_line_MHz": 5.67}}}, "ground_state": {"method": "r²SCAN", "program": "our DFT code", "energy_above_hull_meV_per_atom": 21, "magnetic_order": "none"}, "notes_on_the_results": {"notes": ["By Löwdin's projections, Ga1's p orbital along the axis of Vzz holds 0.95 electrons, and the two across it 0.83 each on average; Ga2's p orbital along the axis of Vzz holds 0.82 electrons, and the two across it 1.00 each on average. These counts move charge from anions to cations, so they compare only between sites with like neighbours, and to about 0.03 electron. In our tests an imbalance of under 0.2 electron followed the gradient poorly.", "At Sc1, Sc2 and Pd, a coarser mesh of k-points may change the gradient by up to a quarter, or by 0.04 × 10²¹ V/m² where it is small.", "Where the asymmetry is near 1, Vzz's sign and axis say little.", "The remaining notes are on the crystal's structure and ground state.", "Another structure of this formula, one from OQMD in space group P4/mbm, lies 8 meV per atom below the crystal."]}, "run_times": {"this_property": ["Our DFT code, r²SCAN single point with electric field gradients, 2 runs (10 atoms): 19 s (1,024 k-points) and 49 s (2,304 k-points) on 16 vCPUs (AMD EPYC).", "Our DFT code, r²SCAN single point (10 atoms, 540 k-points): 19 s on 16 vCPUs (AMD EPYC).", "Together these used 23 vCPU-minutes."]}}